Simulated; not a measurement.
{"formula": "Ca2Ni3Ge", "space_group": "P6_3/mmc", "property": "relaxed structure and formation energy", "method": {"name": "r²SCAN", "program": "dft", "known_error": "On alloys and other crystals with few anions or none in our tests, it missed measured formation enthalpies by 0.05 eV per atom and volumes by 1.5% on average. Its competing phases and elements may have used any of our builds. Put on one zero, their energies agreed within 0.13 meV per atom in nine of ten, but about one magnetic run in fifty ended in another state."}, "notes": ["A learned potential took the relaxation's first steps, and DFT finished it. No distortion of lower symmetry was looked for, except any that an order of spins or orbitals brings, so the crystal may be unstable against one.", "The hull is built from a list of measured and predicted phases of these elements, in the same method. Most of those were relaxed by a learned potential and then loosely by DFT, which in a few left the potential's cell as it was.", "In our tests the cohesive energies of 22 transition metals missed by 0.4 eV per atom on average, and a compound carries its elements' errors in proportion.", "The states at the Fermi level are averaged over about 0.1 eV.", "The formation energy is relative to fcc Ca, ferromagnetic fcc Ni and diamond Ge."], "values": {"formation_energy_eV_per_atom": -0.302, "energy_above_hull_meV_per_atom": 74, "cohesive_energy_eV_per_atom": 3.97, "band_gap_eV": 0.0, "states_at_fermi_level_per_eV_per_atom": 0.67, "unenhanced_sommerfeld_coefficient_mJ_per_K2_per_mol_of_atoms": 1.58, "density_g_per_cm3": 5.72, "volume_Å3_per_atom": 15.92, "magnetic_order": "none", "dimensions_of_bonding": 3, "is_polar": false, "nearest_neighbours_Å": {"Ni–Ge": 2.53, "Ca–Ni": 2.96}, "neighbours": {"Ca": "9 Ni (3 at 2.96 and 6 at 3.01 Å), 4 Ca (1 at 3.03 and 3 at 3.18 Å) and 3 Ge at 3.05 Å", "Ni": "2 Ge at 2.53 Å, 4 Ni at 2.61 Å and 6 Ca (2 at 2.96 and 4 at 3.01 Å)", "Ge": "6 Ni at 2.53 Å and 6 Ca at 3.05 Å [icosahedron]"}, "lowest_mixture_of_other_formulas": [{"formula": "Ca4Ni4Ge3", "space_group": "Cmcm", "share_of_atoms": 0.55, "formation_energy_eV_per_atom": -0.534, "structure_is_from": "the Materials Project"}, {"formula": "CaNi3", "space_group": "R-3m", "share_of_atoms": 0.4, "formation_energy_eV_per_atom": -0.115, "structure_is_from": "the Materials Project"}, {"formula": "Ca2Ge", "space_group": "Pnma", "share_of_atoms": 0.05, "formation_energy_eV_per_atom": -0.723, "structure_is_from": "the Materials Project"}], "energy_above_that_mixture_meV_per_atom": 74}, "structure": {"cell": {"a": 5.214, "c": 8.118}, "sites": [["Ca", "4f", "1/3", "2/3", 0.0634], ["Ni", "6h", 0.8333, 0.6666, 0.25], ["Ge", "2a", 0, 0, 0]], "relaxed_in": "r²SCAN", "before_relaxation": {"source": "a calculated one from the Alexandria database", "space_group": "P6_3/mmc", "cell": {"a": 5.266, "c": 8.189}, "sites": [["Ca", "4f", "1/3", "2/3", 0.0632], ["Ni", "6h", 0.8323, 0.6646, 0.25], ["Ge", "2a", 0, 0, 0]]}}, "notes_on_the_results": {"notes": ["Another structure of this formula, one built by analogy with a form of Ca₂Pd₃Ge, in space group R-3m, lies 10 meV per atom below the crystal. That structure has a formation energy of −0.313 eV per atom and 15.9 Å³ per atom, and is listed with 6 atoms in its primitive cell. On its own mesh of k-points, that structure's gap is zero in r²SCAN.", "No lower state came from starting with parallel or opposed spins."]}, "run_times": {"relaxation_and_ground_state": ["The learned potential PET-OMat, first guess at the structure, which DFT may not use (12 atoms): 10 s on 4 vCPUs (AMD EPYC).", "r²SCAN single point, 8 runs (12 atoms): from 7 s (245 k-points, light settings) to 25 s (245 k-points, spin-polarised, light settings) on 4 vCPUs (AMD EPYC), summing to 2.0 min.", "r²SCAN single point, 4 runs (spin-polarised, light settings): from 10 s (12 atoms, 245 k-points) to 20 s (24 atoms, 120 k-points) on 16 vCPUs (AMD EPYC), summing to 58 s.", "r²SCAN relaxation, 2 runs (12 atoms): 8 s (245 k-points, 5 steps) and 12 s (600 k-points, 4 steps) on 16 vCPUs (AMD EPYC).", "r²SCAN single point with band energies (12 atoms, 320 k-points, bands at 125 k-points): 10 s on 16 vCPUs (AMD EPYC).", "Together these used 32 vCPU-minutes."]}}